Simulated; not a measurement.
{"fragment": "CHC(O)CCHCHC", "formula": "C6H3O", "face": "Pt(111)", "about": "Part of a network of reactions for the thermal atomic layer deposition of Pt on itself. The slab was cut from the crystal at rev-vdW-DF2's lattice (a = 3.954 Å), and is 6.8 Å thick, with its lowest 50% of atoms held. In rev-vdW-DF2's tests of this slab with Cl, CO and an adatom, a finer k-mesh than the energies' moved an energy of adsorption by up to 0.02 eV (1.5%), a wider cell (where the site was the same) by 0.03 eV (1.7%), and more held layers by 0.04 eV (2.7%), where the percentages are of those energies' mean size.", "method": "Plane-wave PAW DFT. rev-vdW-DF2 made the structures and vibrations, from starts that learned potentials proposed, and r²SCAN+rVV10, optB88-vdW and RPBE are single points on those structures. optB88-vdW is close kin to rev-vdW-DF2, so their agreement shows little, and RPBE has no dispersion, so it binds large fragments too weakly. A star marks what is adsorbed. Each fragment is alone in its cell on a clean face, where a film that grows is crowded and rough. Energies are electronic, with no zero-point energy unless they say so. The slab is Pt76, with its lowest 38 atoms held, in a cell of 1.29 nm² by 25 Å, with a dipole correction. Its k-mesh is 2×2 shifted for structures and 3×3 shifted for energies, which are extrapolated from a Gaussian smearing of 0.2 eV. Each energy had a search for lower electronic states. rev-vdW-DF2's also tested for a magnet, and the other methods have spin only where it found one. Free molecules and solids were relaxed in rev-vdW-DF2 too, in cells and meshes of their own, and each method has one cutoff for them and the slab. Atoms count as bonded within 1.22 times the sum of their covalent radii plus 0.1 Å, and hollows of different stacking aren't told apart. Wavenumbers are with the slab held still, so by the reduced mass the stretch of a bond to one of its atoms is too low, by up to about half where that atom is much the lighter.", "search": "The learned potential PET-MAD relaxed 112 starts, which were made by docking it at random sites. It then tried 96 changes to the lowest. Another learned potential relaxed 144 more starts. DFT relaxed 4 of the proposed structures.", "known_errors": ["Against 9 binding energies of H, O and small molecules on Ru, Rh and Ir, derived from measurements, the mean absolute error was 0.33 eV (29% of the mean size) in rev-vdW-DF2, 0.49 (43%) in r²SCAN+rVV10, 0.33 (29%) in optB88-vdW and 0.29 (25%) in RPBE. In rev-vdW-DF2, all of them were too strong. RPBE's error is mostly that of NH₃ and two alkanes, which it binds too weakly or not at all. In rev-vdW-DF2, 7 differences between them of over 0.2 eV (0.61 on average) were 25% off, and 100% had the right sign. So rev-vdW-DF2 missed our pass mark (0.2 eV and 25%, with differences under 50% off and 85% right in sign). Trends between faces are barely tested. No measured case had a halogen, a precursor or a large ligand, or was on Mo or a compound.", "A random 75 early fragments were searched again, about three times as hard and from another seed. In rev-vdW-DF2 that found a state over 0.1 eV lower (3% of a mean formation energy) in 6 of them, by at most 0.8 eV. The larger ones among them had had about 50 to 65 starts on PET-MAD, where later ones have 112."], "first_starts_that_became_something_else_on_PET-MAD": {"cyclo[C(O)CCHCHCCH]*": 5, "cyclo[C(CH)CCHCHCO]*": 5, "cyclo[C(CHCHC)C(O)CH]*": 4, "cyclo[C(O)CCH(CHC)CH]*": 3, "others": 4}, "formation_energy_eV": {"reaction": "6 CH4(g) + H2O(g) → CHC(O)CCHCHC* + 11.5 H2(g)", "rev-vdW-DF2": 7.26, "r²SCAN+rVV10": 7.85, "optB88-vdW": 7.3, "RPBE": 9.44, "range": "2.18 eV, 27% of their mean size (0.59 eV without RPBE)", "signs": "agree"}, "in_rev-vdW-DF2": {"bonded": "C to 3 Pt; C to 1 Pt (×2); C to 2 Pt", "bonds_to_the_slab_Å": {"C1–Pt(s)": [1.97, 1.99, 2.09], "C2–Pt(s)": [2.28], "C6–Pt(s)": [1.98], "C8–Pt(s)": [2.07, 2.07]}, "own_bonds_Å": {"C1–C2": 1.43, "C2–C4": 1.45, "C4–C6": 1.37, "C6–C7": 1.49, "C7–C8": 1.5, "C7–O10": 1.22}, "bader_charge_e": -0.33, "bader_charges_e": {"C1": -0.23, "C2": -0.02, "C4": 0.01, "C6": -0.11, "C7": 0.98, "C8": -0.17, "O10": -1.04}, "work_function_eV": {"clean": 5.95, "with_it": 5.83}, "d_band_centre_of_the_bonded_atoms_when_clean_eV": -2.18, "largest_move_of_a_slab_atom_Å": 0.23, "wavenumbers_cm-1": "60 151 173 278 321 345 348 383 399 435 513 575 654 676 709 813 845 883 919 999 1108 1167 1179 1236 1329 1480 1623 2972 3037 3049", "poses_and_their_eV_above_it_on_the_structures_mesh": [["C to 3 Pt; C to 1 Pt (×2); C to 2 Pt", 0.0], ["C to 3 Pt; C to 1 Pt (×2); C to 2 Pt", 0.03], ["C to 3 Pt; C to 1 Pt; C to 2 Pt (×2)", 0.17], ["C to 3 Pt; C to 1 Pt (×2); C to 2 Pt", 0.2]], "structure_Å": "C1 0.00 0.00 1.14; C2 -0.48 0.85 2.19; H3 -1.29 0.44 2.80; C4 0.23 1.99 2.72; H5 0.08 2.22 3.78; C6 1.01 2.85 1.99; C7 1.67 4.04 2.62; C8 2.16 5.12 1.71; H9 2.55 5.97 2.30; O10 1.81 4.14 3.83; Pt(s) -0.70 -1.58 0.16; Pt(s) -1.19 1.35 0.08; Pt(s) 1.65 0.08 0.07; Pt(s) 1.19 2.82 0.02; Pt(s) 0.91 5.71 0.16; Pt(s) 3.44 4.59 0.18"}, "run_times": ["a search for a fragment's poses with the learned potential PET-MAD (86 atoms): 781 s on 16 vCPUs (AMD EPYC).", "relaxations with a learned potential, and not DFT (86 atoms): 32 s on one shared H100.", "rev-vdW-DF2 relaxation of a slab, 5 runs (76 to 86 atoms): 85 to 278 s each on 16 vCPUs (AMD EPYC, Intel Xeon).", "rev-vdW-DF2 single point on a slab, with a search for lower electronic states, 3 runs (76 to 86 atoms): 26 to 708 s each on 16 vCPUs (AMD EPYC).", "r²SCAN+rVV10 single point on a slab, with a search for lower electronic states, 2 runs (76 to 86 atoms): 201 to 236 s each on 16 vCPUs (AMD EPYC).", "optB88-vdW single point on a slab, with a search for lower electronic states, 2 runs (76 to 86 atoms): 106 to 118 s each on 16 vCPUs (AMD EPYC, Intel Xeon).", "RPBE single point on a slab, with a search for lower electronic states, 2 runs (76 to 86 atoms): 55 to 88 s each on 16 vCPUs (AMD EPYC, Intel Xeon).", "rev-vdW-DF2 force constants of an adsorbate by finite differences in the DFT code, 2 runs (86 atoms): 1,451 to 1,779 s each on 16 vCPUs (Intel Xeon)."]}